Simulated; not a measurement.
{"formula": "Mg14CdZnO16", "space_group": "Pmmm", "property": "quasiparticle band gap", "method": {"name": "G₀W₀ from r²SCAN with the DFT code's correction for the incomplete basis and the self-energy's off-diagonal terms, without phonons or spin–orbit coupling, but for the values that name the coupling", "program": "The DFT code, with the basis correction and the off-diagonal terms from", "known_error": "In our tests on 8 compounds of Zn, G₀W₀ from r²SCAN with the basis correction and the self-energy's diagonal alone missed 4 measured band gaps by 0.3 eV on average (by 11% in the median) and by 0.6 at worst, and was too wide in 3 and too narrow in 1. It lay from 0.13 eV below to 1.20 eV above the 4 measured optical gaps, which excitons can lower, and differed from them by 18% in the median. Spin–orbit coupling was included in those tests. This record also has the off-diagonal terms, which usually narrow the gaps of Zn's oxides. With them and with spin–orbit coupling, in 3 compounds of Zn, G₀W₀ from r²SCAN missed 3 measured band gaps by 0.2 eV on average (by 9% in the median) and by 0.3 at worst, and was too wide in 2 and too narrow in 1."}, "notes": ["Whether the gap is direct is left open, since the calculated cell is nearly 16 copies of a smaller one, whose bands it folds together.", "For the gap with spin–orbit coupling, each band edge is moved as the coupling moves it in r²SCAN.", "Excitons absorb light below this gap: by some tens of meV in a covalent semiconductor, by up to several tenths of an eV in an oxide, and by 1 to 4 eV where molecular ions or separate groups, such as NO₂⁻ or VO₄³⁻, hold them."], "structure": {"cell": {"a": 4.261, "b": 8.492, "c": 8.517}, "sites": [["Mg", "1a", 0, 0, 0], ["Mg", "1e", 0, 0.5, 0], ["Mg", "2o", 0.5, 0.2507, 0], ["Mg", "2p", 0.5, 0.2558, 0.5], ["Mg", "2s", 0.5, 0, 0.2448], ["Mg", "2t", 0.5, 0.5, 0.2494], ["Mg", "4u", 0, 0.2529, 0.2471], ["Cd", "1c", 0, 0, 0.5], ["Zn", "1g", 0, 0.5, 0.5], ["O", "1b", 0.5, 0, 0], ["O", "1d", 0.5, 0, 0.5], ["O", "1f", 0.5, 0.5, 0], ["O", "1h", 0.5, 0.5, 0.5], ["O", "2m", 0, 0.2517, 0], ["O", "2n", 0, 0.264, 0.5], ["O", "2q", 0, 0, 0.2352], ["O", "2r", 0, 0.5, 0.2429], ["O", "4v", 0.5, 0.2497, 0.251]], "relaxed_in": "r²SCAN", "starting_structure": "a calculated one from the Alexandria database"}, "values": {"band_gap_eV": 5.36, "gap_type": null, "least_direct_gap_eV": null, "numerical_error_eV": 0.28, "quasiparticle_weight_at_valence_top": 0.8, "quasiparticle_weight_at_conduction_bottom": 0.85, "gap_between_the_same_states_in_r²SCAN_eV": 3.12, "gap_between_the_same_states_with_bare_exchange_eV": null, "band_gap_with_spin_orbit_eV": 5.35}, "ground_state": {"method": "r²SCAN", "program": "dft", "energy_above_hull_meV_per_atom": 37, "band_gap_eV": 3.12, "magnetic_order": "none"}, "notes_on_the_results": {"notes": ["On 12 k-points, with the screening and the empty bands cut off at 100 eV, G₀W₀'s gap is an unconverged 4.76 eV between the two states that form the edges with the basis correction, but before the bands mix. Extrapolating the mesh, from 8 and 12 points, changes that by −0.02 eV. The DFT code's own correction for the incomplete basis, taken from two further runs on that finer mesh, one without it and one with it and with the program's own choice of bands and screening cutoff, changes it by +0.68 eV. The self-energy's off-diagonal terms, which let the bands mix, are from one more run on that mesh, and change the gap by −0.07 eV. An edge lies between the mesh's points, where the correction is interpolated. The numerical error is about ±0.28 eV, mostly from the basis. The basis's share of that error isn't measured for this crystal, but is taken as 40% of the correction, and at least 0.25 eV. That of the mixing isn't estimated, and is left out.", "An edge lies at a k-point that only the coarser mesh has, so the gap with bare exchange isn't given.", "Where r²SCAN mixes Zn's filled 3d levels into the valence top, the off-diagonal terms can undo part of that and raise the top, though no second code has checked by how much.", "The weights Z, the gaps between the same states and any remark on the bands' order are for the states before they mix.", "The compact d levels of Cd and Zn converge very slowly with the basis in GW, so where they form a band edge, the gap rests on the DFT code's correction for that basis, and may be off by a few tenths of an eV. Its accuracy isn't established for Cd and Zn, where the error may be larger.", "Spin–orbit coupling changes r²SCAN's gap by under 0.02 eV.", "The quasiparticle equation is linearised, but for the off-diagonal terms' effect, which is the difference between its roots with and without them. The weights Z are from the runs without the basis correction.", "The DFT code gives the quasiparticle levels and their correction for the basis, and our own scripts extrapolate them in k-points and interpolate them onto a denser mesh of k-points."]}, "run_times": {"this_property": ["G₀W₀@r²SCAN quasiparticle energies with their ground state (32 atoms, 8 k-points, 834 bands, 100 eV screening cutoff): 40 s on 4 vCPUs (AMD EPYC).", "G₀W₀@r²SCAN quasiparticle energies with their ground state (32 atoms, 12 k-points, 834 bands, 100 eV screening cutoff): 18 s on 16 vCPUs (AMD EPYC).", "r²SCAN single point with band energies (32 atoms, 32 k-points, bands at 6 k-points): 13 s on 4 vCPUs (AMD EPYC).", "G₀W₀@r²SCAN quasiparticle energies without the basis correction, with their ground state (32 atoms, 12 k-points, 834 bands, 100 eV screening cutoff): 2.8 min on 4 vCPUs (Intel Xeon).", "G₀W₀@r²SCAN quasiparticle energies with the basis correction, with their ground state (32 atoms, 12 k-points, 569 bands, 101 eV screening cutoff): 2.7 min on 4 vCPUs (Intel Xeon).", "G₀W₀@r²SCAN quasiparticle energies with the basis correction and off-diagonal terms, with their ground state (32 atoms, 12 k-points, 569 bands, 101 eV screening cutoff): 1.9 min on 4 vCPUs (Intel Xeon).", "r²SCAN+SOC single point with band energies (32 atoms, 32 k-points, with a search for the band edges over many further k-points): 34 s on 16 vCPUs (AMD EPYC).", "Together these used 47 vCPU-minutes."]}}